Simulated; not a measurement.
{"formula": "TlMnNpSe3", "space_group": "P2_1/m", "property": "relaxed structure and formation energy", "method": {"name": "r²SCAN+rVV10", "program": "dft", "known_error": "On compounds of Pa to Cm in our tests, with or without rVV10, it missed over 50 measured formation enthalpies by 0.07 to 0.08 eV per atom and 147 volumes by 2.2% on average."}, "notes": ["A learned potential took the relaxation's first steps, and DFT finished it. No distortion of lower symmetry was looked for, except any that an order of spins or orbitals brings, so the crystal may be unstable against one.", "The values with spin–orbit coupling rest on a further run, with no atom moved and the spins started along c. All the others leave it out. With Pa to Cm we haven't tested the coupling's effect on the formation energy against measurement, and it can differ much between functionals and between programs.", "The hull is built from a list of measured and predicted phases of these elements, in the same method. Most of those were relaxed by a learned potential and then loosely by DFT, which in a few left the potential's cell as it was.", "In our tests the cohesive energies of 22 transition metals missed by 0.4 eV per atom on average, and a compound carries its elements' errors in proportion.", "In our tests the cohesive energies of Th to Cm missed by up to 1 eV per atom.", "Without spin–orbit coupling, which lowers free atoms of Tl, Pb, Bi and Po, the cohesive energy is too high.", "A label such as Se1 counts that element's sites, in the structure's order.", "Our list of phases has no other structure of this formula, so none was compared.", "A partly filled 5f shell has several states in r²SCAN, and a calculation can end in one that is up to 0.1 eV per atom above the lowest, with another gap and another ranking of the magnetic orders.", "The moments on neptunium are the spins alone, without the orbital moment, which opposes the spin and is usually as large or larger. The real moments on neptunium, and their order, may be quite different, or they may vanish.", "Neptunium has no stable isotope, so this crystal is radioactive.", "With spin–orbit coupling a gap in r²SCAN+rVV10 is usually too narrow, so it needn't be nearer the real one than the gap without.", "r²SCAN+rVV10 can choose the wrong magnetic order, or give one to a crystal that really has none."], "caution": "Some of these results are doubtful; see the notes after them.", "structure": {"cell": {"a": 9.022, "b": 4.22, "c": 9.531, "beta": 104.17}, "sites": [["Tl", "2e", 0.1948, 0.25, 0.2197], ["Mn", "2e", 0.0778, 0.25, 0.6008], ["Np", "2e", 0.6689, 0.25, 0.1477], ["Se", "2e", 0.1101, 0.25, 0.868], ["Se", "2e", 0.5502, 0.25, 0.8358], ["Se", "2e", 0.7998, 0.25, 0.4715]], "relaxed_in": "r²SCAN+rVV10", "before_relaxation": {"source": "a calculated one from the Alexandria database", "space_group": "P2_1/m", "cell": {"a": 9.029, "b": 4.187, "c": 9.698, "beta": 107.05}, "sites": [["Tl", "2e", 0.2036, 0.25, 0.2312], ["Mn", "2e", 0.0862, 0.25, 0.6088], ["Np", "2e", 0.677, 0.25, 0.1518], ["Se", "2e", 0.1132, 0.25, 0.8723], ["Se", "2e", 0.5398, 0.25, 0.8437], ["Se", "2e", 0.7938, 0.25, 0.4653]]}}, "values": {"formation_energy_eV_per_atom": -1.188, "energy_above_hull_meV_per_atom": 33, "cohesive_energy_eV_per_atom": 4.33, "band_gap_eV": 0.82, "gap_is_direct": false, "least_direct_gap_eV": 1.11, "density_g_per_cm3": 6.92, "volume_Å3_per_atom": 29.31, "magnetic_order": "antiferromagnetic", "kind_of_order_is_decided_in_this_method": true, "net_moment_μB_per_formula_unit": 0.0, "formation_energy_with_spin_orbit_eV_per_atom": -1.131, "band_gap_with_spin_orbit_eV": 0.61, "dimensions_of_bonding": 3, "is_polar": false, "nearest_neighbours_Å": {"Mn–Se": 2.49, "Np–Se": 2.9, "Tl–Se": 3.25}, "neighbours": {"Tl": "7 Se at 3.25 to 3.61 Å", "Mn": "4 Se (1 at 2.49, 1 at 2.51 and 2 at 2.55 Å) and 2 Mn at 2.96 Å [MnSe₄ tetrahedron]", "Np": "6 Se at 2.90 to 3.02 Å [NpSe₆ octahedron]", "Se1": "1 Mn at 2.49 Å, 2 Np at 2.93 Å and 3 Tl (1 at 3.25 and 2 at 3.40 Å)", "Se2": "3 Np (1 at 2.90 and 2 at 2.92 Å) and 2 Tl at 3.26 Å", "Se3": "3 Mn (1 at 2.51 and 2 at 2.55 Å), 1 Np at 3.02 Å and 2 Tl at 3.61 Å"}, "shortest_distances_of_other_pairs_Å": {"Mn–Np": 3.57, "Tl–Mn": 3.94}, "lowest_mixture_of_other_formulas": [{"formula": "TlNpSe2", "space_group": "R-3m", "share_of_atoms": 0.667, "formation_energy_eV_per_atom": -1.367, "structure_is_from": "OQMD"}, {"formula": "MnSe", "space_group": "P6_3/mmc", "share_of_atoms": 0.333, "formation_energy_eV_per_atom": -0.93, "structure_is_from": "the Materials Project"}], "energy_above_that_mixture_meV_per_atom": 33}, "notes_on_the_results": {"notes": ["Through its 7 Se, Tl shares faces with 2 Tl, edges with 2 Tl, 3 Mn and 4 Np, and corners with 3 Mn and 6 Np. Through its 4 Se, Mn shares edges with 3 Tl, 2 Mn and 2 Np, and corners with 3 Tl, 2 Mn (Mn–Se–Mn 111°) and 1 Np. Through its 6 Se, Np shares edges with 4 Tl, 2 Mn and 4 Np, and corners with 6 Tl and 1 Mn.", "The formation energy is relative to hcp Tl, antiferromagnetic δ-Mn (lower in r²SCAN+rVV10 than its usual form), α-Np and trigonal Se.", "Its gap is called direct or indirect in the zone of the magnetic cell, which is twice as large as the crystal's primitive cell and folds its bands. r²SCAN puts the filled 5f levels of neptunium too high and the empty ones too low, so the real gap may be much wider than r²SCAN's.", "Its band edges weren't searched for again with spin–orbit coupling, so its gap with that may be too wide."]}, "run_times": {"relaxation_and_ground_state": ["The learned potential PET-OMat, first guess at the structure, which DFT may not use (12 atoms): 8 s on 4 vCPUs (Intel Xeon).", "r²SCAN+rVV10 single point (12 atoms, 30 k-points, spin-polarised): 5.4 min on 4 vCPUs (Intel Xeon).", "r²SCAN+rVV10 single point, 32 runs (spin-polarised): from 20 s (12 atoms, 60 k-points, light settings) to 2.5 min (24 atoms, 30 k-points, light settings) on 16 vCPUs, summing to 33 min.", "r²SCAN+rVV10 relaxation, 4 runs (spin-polarised): from 3.7 min (24 atoms, 60 k-points, 2 steps) to 8.6 min (12 atoms, 120 k-points, 12 steps) on 16 vCPUs (Intel Xeon), summing to 25 min.", "r²SCAN+rVV10 single point with band energies, 3 runs (24 atoms, spin-polarised): from 2.1 min (18 k-points, bands at 13 k-points) to 3.4 min (60 k-points, bands at 86 k-points) on 16 vCPUs (Intel Xeon), summing to 8.4 min.", "r²SCAN+rVV10+SOC single point with band energies (24 atoms, 18 k-points, bands at 13 k-points): 15 min on 16 vCPUs (Intel Xeon).", "Together these used 22 vCPU-hours."]}}